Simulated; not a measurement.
{"formula": "K2CaNpF8", "space_group": "I-4m2", "property": "refractive index and optical absorption", "method": {"name": "r²SCAN by independent particles, moved to HSE06's gap, without excitons, local fields, phonons or spin–orbit coupling", "program": "dft", "known_error": "We have no test on magnets, and in our tests on 54 other crystals with direct gaps over 1.2 eV, it missed the refractive index measured below the gap by 3% on average."}, "notes": ["Spin–orbit coupling, which is left out, splits a partly filled f shell, and may change the gap and this spectrum markedly.", "The onsets share the error of HSE06's gap. We have no test on such magnets, and in our tests on four magnetic dioxides of actinides HSE06 missed the measured gap by 0.3 eV on average.", "Coordinates of k are in the reciprocal axes of the conventional cell.", "The remaining notes are on the crystal's structure and ground state.", "A partly filled 5f shell has several states in r²SCAN, and a calculation can end in one that is up to 0.1 eV per atom above the lowest, with another gap and another ranking of the magnetic orders.", "The ground state's moments on neptunium are the spins alone, without the orbital moments that spin–orbit coupling brings. The real moments on neptunium, and their order, may be quite different, or they may vanish.", "r²SCAN puts the filled 5f levels of neptunium too high and the empty ones too low, so the real gap may be much wider than r²SCAN's, as it was by 1.5 to 2 eV in our tests of three dioxides.", "With spin–orbit coupling a gap in r²SCAN is usually too narrow, so it needn't be nearer the real one than the gap without.", "r²SCAN can choose the wrong magnetic order, or give one to a crystal that really has none."], "caution": "Some of these results are doubtful; see the notes after them.", "structure": {"cell": {"a": 5.832, "c": 10.968}, "sites": [["K", "2a", 0, 0, 0], ["K", "2c", 0, 0.5, 0.25], ["Ca", "2b", 0, 0, 0.5], ["Np", "2d", 0, 0.5, 0.75], ["F", "16j", 0.2114, 0.2612, 0.6289]], "relaxed_in": "r²SCAN", "starting_structure": "a calculated one from the Alexandria database"}, "values": {"refractive_index_at_long_wavelengths": 1.49, "electronic_permittivity": 2.21, "refractive_index_at_589_nm": 1.49, "birefringence_at_long_wavelengths": 0.001, "birefringence_at_589_nm": 0.001, "abbe_number": 83, "onset_of_direct_absorption_at_1_per_μm_eV": 6.83, "onset_above_band_gap_eV": 2.7, "onset_of_direct_absorption_at_10_per_μm_eV": 6.97, "direct_absorption_at_589_nm_per_μm": 0, "efficiency_of_an_ideal_solar_cell_0.5_μm_thick_by_direct_absorption_percent": 0.0}, "ground_state": {"method": "r²SCAN", "program": "dft", "energy_above_hull_meV_per_atom": 29, "magnetic_order": "ferromagnetic", "kind_of_order_is_decided_in_this_method": false}, "notes_on_the_results": {"notes": ["Every transition is moved up by 2.36 eV, which makes the least direct gap 4.16 eV, as in HSE06. The band gap in HSE06 is 4.13 eV, and without phonons nothing is absorbed between the two.", "The transition across r²SCAN's least direct gap, at the zone-boundary point k = (0.5, 0.5, 0), is forbidden or nearly so: its Kane energy 2|p|²/m is under 0.01 eV. No transition at that point up to 3.0 eV higher has a mean Kane energy of 1 eV.", "Direct absorption that is under 1 per μm, but can still matter in a thick piece, begins at the least direct gap of 4.16 eV.", "Some polarisation reaches 1 per μm at 4.17 eV, but from 4.22 to 6.82 eV none does, and only at 6.84 eV do they all. By axis, it is first reached at 6.82 eV across c and 4.17 eV along c. In between, the strongest absorption falls back to 0.00 per μm, at 4.41 eV.", "Up to 11 eV, the mean ε₂, smoothed by 0.1 eV, has peaks of 0.54 at 7.1 eV, 1.1 at 9.0 eV and 0.93 at 10.5 eV.", "The shift exceeds the gap that it corrects, so the strength of the absorption near the edge is uncertain. Where that absorption is strong, the index is uncertain too, even at long wavelengths. In a magnet one shift for all transitions is crude, and those within an ion's own shell, which colour many such crystals, are missing. With Np, spin–orbit coupling could lower the edge by anything from almost nothing to about 1.2 eV, and no value from this spectrum is corrected for that. If p, d or f levels of Np form a band edge, spin–orbit coupling mixes them, which can brighten a weak or forbidden transition, though not one that parity forbids, and can shrink the spread between polarisations. r²SCAN misplaces the f levels of Np, so the transitions from or to them are unreliable.", "A weaker band lies below the main absorption, and the onset at 1 per μm may be either's.", "The remaining notes are on the crystal's structure and ground state.", "The magnetic order is undecided, since the lowest states are too close to rank with confidence."]}, "run_times": {"this_property": ["HSE06 single point with band energies, 2 runs (12 atoms, 75 k-points, bands at 6 k-points, spin-polarised): 2.8 to 3.7 min each on 16 vCPUs (Intel Xeon).", "PBEsol+U single point, 2 runs (12 atoms, 16 k-points, spin-polarised): 11 to 14 s each on 4 vCPUs (Intel Xeon).", "PBEsol+U search for the lowest filling of the orbitals (12 atoms, 16 k-points, spin-polarised, light settings): 24 s on 4 vCPUs (Intel Xeon).", "r²SCAN single point with independent-particle optics, 2 runs (12 atoms, 200 k-points, spin-polarised): 86 s (1 k-point for the optics, 36 empty bands) and 13 min (57 empty bands, k·p interpolation between the k-points) on 4 vCPUs (Intel Xeon).", "Together these used 2.7 vCPU-hours."]}}